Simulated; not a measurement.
{"formula": "AlSnSbO6", "space_group": "P-31c", "property": "point defect", "of": {"defect": "Sb vacancy"}, "method": {"name": "HSE06 supercell at one k-point, with the atoms held where r²SCAN left them after a search in PBEsol, and corrected for its size", "program": "VASP 6.6.1, with our DFT code for the band gap and the permittivities, and pydefect 0.10.1 for the correction"}, "notes": ["Charges from +3 to −5 were calculated, in a supercell of 72 atoms whose images lie 10.0 Å apart. There, at one mean-value k-point, away from Γ, VASP relaxed 69 defect structures with PBEsol, and then, with r²SCAN, the best at each charge that the defect held. A relaxation stops, often at its first step in the second functional, once it is predicted to gain under 4 meV more in the first or 8 meV in the second, and that gain is counted. One that runs out of steps may have up to 50 meV left. The size correction (after Kumagai and Oba) uses a static permittivity of 10.7 to 12.3 by axis.", "At a charge of −3 or above, the vacancy's holes can bond the anions around it in many ways. So further starting structures brought those anions together, or moved one towards the empty site. The most promising new structures, if any, were also relaxed in r²SCAN, and count where it finds them clearly lower. A still lower one isn't ruled out.", "Each charge's spin was chosen at a k-point that splits degenerate levels, and in PBEsol unless another came close there, so a higher one may be the true one. Only the nearest neighbours are listed, so longer bonds may be left out.", "The remaining notes are on the crystal's structure and ground state.", "The gap in r²SCAN is typically 20 to 30% too narrow, by our tests."], "caution": "Some of these results are doubtful; see the notes after them.", "structure": {"cell": {"a": 4.997, "c": 8.867}, "sites": [["Al", "2c", "1/3", "2/3", 0.25], ["Sn", "2b", 0, 0, 0], ["Sb", "2d", "2/3", "1/3", 0.25], ["O", "12i", 0.0113, 0.3521, 0.1323]], "relaxed_in": "r²SCAN", "starting_structure": "a calculated one from the Alexandria database"}, "values": {"host_band_gap_eV": 3.56, "stable_charges": null, "transition_levels": [{"charges": "+3/+2", "above_valence_band_eV": 0.66, "below_conduction_band_eV": 2.9}, {"charges": "+2/+1", "above_valence_band_eV": 1.15, "below_conduction_band_eV": 2.41}, {"charges": "+1/0", "above_valence_band_eV": 1.98, "below_conduction_band_eV": 1.58}, {"charges": "0/-1", "above_valence_band_eV": 2.21, "below_conduction_band_eV": 1.35}, {"charges": "-1/-2", "above_valence_band_eV": null, "below_conduction_band_eV": null}, {"charges": "-2/-3", "above_valence_band_eV": null, "below_conduction_band_eV": null}]}, "ground_state": {"method": "r²SCAN", "program": "our DFT code", "energy_above_hull_meV_per_atom": 42, "magnetic_order": "none"}, "notes_on_the_results": {"notes": ["VASP then ran HSE06 on nine of the defect's structures and on the perfect cell, with the atoms held. Those are the states that were stable in r²SCAN or might become so, and the hybrid hasn't tested any other charge. The valence-band top is the perfect cell's highest level, moved by r²SCAN's step from its k-point to the true top, and the gap of 3.6 eV is HSE06's by our DFT code. These values leave out spin–orbit coupling, which hardly changes the ground state's gap.", "A hybrid can put a charge's structures and spins in another order than r²SCAN does, and tends to favour bonds between anions. So any other one that r²SCAN had relaxed was to be repeated too, if by r²SCAN's differences of energy it would come within 0.2 eV of being stable in HSE06, or within 0.8 eV where it has more such bonds than r²SCAN's choice. That added seven runs, at a charge of +2, +1, 0, −1, −2 and −3. For the charge of +1, a state with one more such bond and no unpaired electron lies 0.15 eV below the first one that HSE06 ran, and takes its place. r²SCAN had put it 0.08 eV above its own choice. For the charge of −3, a state with one more such bond and no unpaired electron lies 0.60 eV below the first one that HSE06 ran, and takes its place. r²SCAN had put it 0.22 eV above its own choice.", "The level (+3/+2) lies 0.66 eV above the valence-band top and 2.90 eV below the conduction-band bottom. (+2/+1) lies 1.15 eV above the valence-band top and 2.41 eV below the conduction-band bottom. (+1/0) lies 1.98 eV above the valence-band top and 1.58 eV below the conduction-band bottom. (0/−1) lies 2.21 eV above the valence-band top and 1.35 eV below the conduction-band bottom.", "At a charge of −3, its 6 nearest O (at first 1.98 Å away) move by up to 0.2 Å outwards and 0.2 Å inwards, and two O have formed a bond of 1.48 Å. At a charge of −2, with one unpaired electron and 93% of the atoms' spin on six O, its 6 nearest O (at first 1.98 Å away) move by under 0.05 Å on average. At a charge of −1, with two unpaired electrons and 92% of the atoms' spin on four O, its 6 nearest O (at first 1.98 Å away) move by up to 0.2 Å inwards, and two O have formed a bond of 1.47 Å. At a charge of 0, with one unpaired electron and 92% of the atoms' spin on two O, one O atom nearby moves 1.7 Å, into the empty site, and then has 2 O at 1.43 to 1.52 Å. At a charge of +1, its 6 nearest O (at first 1.98 Å away) move about 0.25 Å inwards, and 6 atoms have between them formed 3 O–O bonds of 1.49 Å. At a charge of +2, with one unpaired electron and 85% of the atoms' spin on three O, one O atom nearby moves 1.8 Å, into the empty site, and then has 2 O at 1.42 to 1.50 Å. At a charge of +3, with two unpaired electrons and 59% of the atoms' spin on two O, one O atom nearby moves 1.3 Å towards the site, and then has 2 O at 1.38 to 1.45 Å, while 3 other O atoms move 0.7 to 1.0 Å, and 5 atoms have between them formed 3 O–O bonds of 1.38 to 1.45 Å.", "At a charge of +3, HSE06 leaves a force of 1.5 eV/Å, net of any in the perfect cell, on an atom, so that state might gain up to some tenths of an eV by relaxing.", "The closed shell at a charge of −5 didn't come out stable, but may be, since in r²SCAN the size correction and the valence-band top's move to HSE06's come to over two thirds of its level's height.", "The charges 0 and −2 are stable by 0.11 eV at most, which is within this method's error, so they may not all be stable. In the study in r²SCAN, the last hole at a charge of +3 is bound hardly more deeply, if at all, than one that traps itself in the perfect crystal, which gains 0.66 eV with its self-interaction avoided. So it may belong or pass to the host, and that charge may not be stable. HSE06 often makes so wide a gap too narrow, by a few tenths of an eV or, in the widest, by over 2 eV, so levels may lie further from one edge or both than is given, and one just inside the true gap may be missed.", "Separate calculations, on this crystal or similar ones, suggest that, at a charge of −2, −3, −4 or −5, the vacancy may have a lower structure than this search found, in which an atom of another element has left its own site for the empty one. So the values that this is estimated to change most aren't given, and others may be off by some tenths of an eV. The other values and notes are for the structures that were found, which may persist behind a barrier that wasn't calculated."], "on_the_method": {"known_error": "This sort of defect wasn't checked systematically, but donors' levels deeper than 0.1 eV were 0.3 eV from measured ones on average, and anion vacancies' 0.5 eV."}}, "run_times": {"this_property": ["Our DFT code, r²SCAN single point (18 atoms, 75 k-points): 11 s on 4 vCPUs (Intel Xeon).", "Our DFT code, HSE06 single point with band energies (18 atoms, 75 k-points, bands at 1 k-point): 76 s on 16 vCPUs (Intel Xeon).", "Our DFT code, r²SCAN single point with band energies (18 atoms, 144 k-points, bands at 4 k-points): 13 s on 4 vCPUs (Intel Xeon).", "Our DFT code, r²SCAN DFPT Γ-point phonons, permittivity and Born charges with their ground state (18 atoms, 75 k-points, further k-points of its own for the field's response): 55 s on 16 vCPUs (Intel Xeon).", "pydefect, finite-size charge corrections, 96 runs: 2 to 4 s each on 4 vCPUs, summing to 3.4 min.", "Its runs, timed or not, include those on the perfect crystal, and the semilocal search for the defect's structures."]}}